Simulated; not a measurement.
{"formula": "Nd2Ni7P4", "space_group": "Pmn2_1", "property": "orbital make-up of the electronic states", "method": {"name": "r²SCAN, with Löwdin's projections of the states", "program": "our DFT code", "known_error": "In our tests on 61 crystals, our DFT code and VASP agreed within 0.05 eV on a centre and 1 point on a share nine times in ten, but another choice of orbitals often changes a share by 10 to 60% of itself, and typically moves a centre by 0.1 eV, or by 0.3 for an early metal's d and 0.7 for a metal's p."}, "notes": ["Our DFT code projects the states on free atoms' orbitals, made orthogonal by Löwdin's method, and our own script averages over energy, so counts and shares are approximate.", "A shell's centre is the mean energy of the middle 80% of its filled states, over all its element's atoms, and its marks are the means around their 10% and 90% points. Its count includes its share of the bonds, so a formally empty shell has one too.", "Energies are from the Fermi level, and states are counted down to −12 eV, or −17 for Nd 5d and P 3p. A shell may have gaps between its marks, so its centre is a mean and needn't be a level. Weight in a distant band can pull a mark far out, and the centre too.", "Densities of states are of both spins, and are converged to about 5%, except beside narrow peaks and in dips. Those at the Fermi level are averaged over about 0.1 eV, so beside a steep edge they take in its tail.", "The rest of the states lies in shells that aren't named, such as most elements' outer s, or in no orbital, as between the atoms. Most metals' empty p shells aren't projected on, so their neighbours' counts and shares take in part of that weight.", "The d shell of Nd is wide enough to take in part of the neighbours' states, so its weight in the filled states and at the Fermi level can be too high.", "The remaining notes are on the crystal's structure and ground state.", "Nd is calculated as trivalent, with its 4f electrons held in the core, so their moment and levels are left out. Its PAW file is pslibrary's, regenerated with an added f projector that was set by agreement with VASP."], "values": {"filled_shells": {"Nd 5d": {"electrons_per_atom": 2.5, "centre_eV": -3.24, "lower_mark_eV": null, "upper_mark_eV": -0.5}, "Ni 3d": {"electrons_per_atom": 8.9, "centre_eV": -2.26, "lower_mark_eV": -4.3, "upper_mark_eV": -0.9}, "P 3p": {"electrons_per_atom": 3.8, "centre_eV": -4.93, "lower_mark_eV": -6.9, "upper_mark_eV": -1.6}}, "states_at_the_fermi_level_per_eV_per_atom": 0.58, "mean_states_per_eV_per_atom_in_ranges_from_the_fermi_level": {"−1.5 to 0 eV": 0.89, "−0.3 to 0 eV": 0.65, "0 to 0.3 eV": 0.52, "0 to 1.5 eV": 0.39}, "shares_at_the_fermi_level_percent": {"Ni 3d": 61, "P 3p": 17, "Nd 5d": 14, "the rest": 8}, "states_at_the_fermi_level_per_eV_per_atom_of_its_element": {"Nd 5d": 0.54, "Ni 3d": 0.66, "P 3p": 0.32}}, "structure": {"cell": {"a": 3.743, "b": 9.188, "c": 10.399}, "sites": [["Nd", "2a", 0, 0.0612, 0], ["Nd", "2a", 0, 0.4364, 0.2156], ["Ni", "2a", 0, 0.0623, 0.6959], ["Ni", "2a", 0, 0.095, 0.3034], ["Ni", "2a", 0, 0.3052, 0.7908], ["Ni", "2a", 0, 0.4172, 0.5196], ["Ni", "2a", 0, 0.6815, 0.4753], ["Ni", "2a", 0, 0.725, 0.8887], ["Ni", "2a", 0, 0.7464, 0.1188], ["P", "2a", 0, 0.1844, 0.5049], ["P", "2a", 0, 0.4768, 0.9328], ["P", "2a", 0, 0.8164, 0.6899], ["P", "2a", 0, 0.8418, 0.3054]], "relaxed_in": "r²SCAN", "starting_structure": "a measured one from the Crystallography Open Database"}, "ground_state": {"method": "r²SCAN", "program": "our DFT code", "energy_above_hull_meV_per_atom": 0, "magnetic_order_without_4f_moments": "none"}, "notes_on_the_results": {"notes": ["Part of Nd 5d lies far down, among the s bands, which pull its lower mark down to −9.1 eV, so that isn't given as a value.", "Within 1.5 eV of the Fermi level the density of states, per eV and atom and averaged over about 0.1 eV, is highest (2.06) at the lower end of that range. Within 1.5 eV of the Fermi level it is lowest (0.21) at the upper end of that range."]}, "run_times": {"this_property": ["Our DFT code, r²SCAN single point with density of states (26 atoms, 160 k-points, 882-point k-mesh for the density of states): 4.0 min on 16 vCPUs (AMD EPYC)."]}}